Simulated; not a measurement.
{"formula": "NaF", "space_group": "Fm-3m", "property": "elastic stiffness", "method": {"name": "r²SCAN, from the stresses under strains of about 1% with the atoms relaxed, at 0 K", "program": "dft", "known_error": "In our tests of r²SCAN on semiconductors and insulators without moments, the bulk modulus was typically 6% from the measured one (167 crystals), and the shear modulus 4%, mostly too high (57)."}, "notes": ["The constants are the independent ones, in Voigt's notation.", "The first three moduli are a polycrystal's, as Hill's means of Reuss's and Voigt's bounds, and they give the sound speeds and the Debye temperature. The hydrostatic bulk modulus is a single crystal's, in the limit of zero pressure. The minimum conductivity is Cahill's estimate of what vibrations alone would carry in the same solid fully disordered, at high temperature, and isn't the crystal's.", "An elastically stable crystal can still have unstable vibrations.", "The remaining notes are on the crystal's structure and ground state.", "The gap of a halide in r²SCAN is typically 25 to 35% too narrow, by our tests."], "values": {"bulk_modulus_GPa": 54.5, "shear_modulus_GPa": 35.5, "young_modulus_GPa": 87.5, "poisson_ratio": 0.23, "elastically_stable": true, "elastic_constants_GPa": {"C11": 119, "C12": 22.3, "C44": 28.8}, "density_g_per_cm3": 2.88, "hydrostatic_bulk_modulus_GPa": 54.5, "bulk_modulus_bounds_GPa": [54.5, 54.5], "shear_modulus_bounds_GPa": [34.4, 36.6], "universal_anisotropy_index": 0.32, "bulk_over_shear_modulus": 1.54, "young_moduli_along_x_y_z_GPa": [112, 112, 112], "linear_compressibilities_along_x_y_z_per_TPa": [6.12, 6.12, 6.12], "longitudinal_sound_speed_km_per_s": 5.95, "transverse_sound_speed_km_per_s": 3.51, "mean_sound_speed_km_per_s": 3.89, "debye_temperature_K": 504, "minimum_lattice_thermal_conductivity_W_per_m_K": 1.4}, "measured": ["The measured bulk modulus is 48.3 GPa, at room temperature, by ultrasonic pulse superposition, on a single crystal (Jones, thesis, 1976).", "The measured isotropic shear modulus is 31.4 GPa, at room temperature, by ultrasonic pulse superposition, on a single crystal (Jones, thesis, 1976).", "The measured isotropic Poisson's ratio is 0.236 (quoted by Toher et al., arXiv:1611.05714, 2016).", "The measured hardness is 0.6 GPa, a Vickers hardness (quoted by Zhao et al., arXiv:2305.19991, 2023).", "The measured transverse speed of sound is 3.33 km/s, at 298 K (quoted by Belomestnykh, 2004).", "The measured Debye temperature is 492 K, from elastic constants at 4.2 K (Lewis et al., Physical Review, 1967).", "The measured elastic constants are C₁₁ = 97.3 GPa and C₄₄ = 28.2 GPa, at 298 K, by ultrasonic pulse superposition, on a single crystal (Jones, thesis, 1976).", "The measured elastic constant C₁₂ is 24.6 GPa, at 300 K, on a single crystal (quoted by Wang et al., RSC Advances, 2016).", "Another published value of the elastic constant C₁₁ is 108.5 GPa, at 4.2 K (quoted by Wang et al., RSC Advances, 2016).", "Crystals usually soften as they warm, so a modulus that is measured at room temperature tends to lie below the true one at 0 K.", "A hardness depends on the load, and on the sample's defects and grain size.", "Measured: C11 97 GPa (295 K).", "Measured: C11 96.3 GPa (300 K).", "Measured: C11 108.5 GPa (4.2 K).", "Measured: C12 24.2 GPa (cubic, single crystal, 298 K).", "Measured: C12 23.8 GPa (NaCl type, single crystal, 300 K).", "Measured: C44 28.4 GPa (300 K, ultrasonic pulse-echo).", "Measured: C44 28 GPa (single crystal, 298 K, adiabatic).", "Measured: C44 28.1 GPa (cubic, single crystal, 298 K).", "Measured: Debye temperature 491 K.", "Measured: Debye temperature 492 K (cubic, single crystal).", "Measured: Poisson's ratio 0.233 (298 K, adiabatic, Hill average of single-crystal elastic constants, ultrasonic).", "Measured: Poisson's ratio 0.24 (single crystal, 300 K, isotropic average of handbook single-crystal elastic constants).", "Measured: Poisson's ratio 0.24.", "Measured: Young's modulus 76 GPa.", "Measured: Young's modulus 77 GPa (polycrystal, 298 K).", "Measured: bulk modulus 46.5 GPa (NaCl structure, 298 K, adiabatic).", "Measured: bulk modulus 46.4 GPa (300 K, Birch equation fit, diamond anvil X-ray diffraction).", "Measured: bulk modulus 48.3 GPa (adiabatic).", "Measured: density 2.79 g/cm³ (villiaumite, cubic).", "Measured: density 2.78 g/cm³ (villiaumite).", "Measured: density 2.79 g/cm³ (cubic, single crystal, 298 K).", "Measured: longitudinal speed of sound 5.67 km/s (298 K).", "Measured: longitudinal speed of sound 5.663 km/s (NaCl structure, polycrystal, derived from elastic constants and density, VRH average).", "Measured: longitudinal speed of sound 5.666 km/s (isotropic speed).", "Measured: shear modulus 30.7 GPa.", "Measured: shear modulus 31 GPa (polycrystal, 298 K).", "Measured: transverse speed of sound 3.33 km/s (cubic, single crystal, 298 K).", "Measured: transverse speed of sound 3.34 km/s (rock salt, polycrystal)."], "structure": {"cell": {"a": 4.594}, "sites": [["Na", "4a", 0, 0, 0], ["F", "4b", 0.5, 0.5, 0.5]], "relaxed_in": "r²SCAN", "starting_structure": "a measured one from the Crystallography Open Database"}, "ground_state": {"method": "r²SCAN", "program": "dft", "energy_above_hull_meV_per_atom": 0, "magnetic_order": "none"}, "run_times": {"this_property": ["r²SCAN relaxation in a fixed cell for the elastic constants, 2 runs (2 atoms, 9×9×9 k-mesh, 1 step): 3 to 4 s each on 4 vCPUs."]}}